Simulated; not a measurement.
{"material": "AlN with La on 8.33% of the cation sites, as a (0001) film at -3% biaxial strain", "series": ["AlN with 4 X on cation sites, in a cell of 48 formula units, as a film at -3% strain: the element X changes", "AlN with 4 La on cation sites, in a cell of 48 formula units, as a film: the strain changes", "Wurtzites with 4 La on cation sites, in a cell of 48 formula units, as a film at -3% strain: the host changes", "AlN with n La on cation sites, in a cell of 48 formula units, as a film at -3% strain: the number n changes"], "method": "Plane-wave PAW DFT in our DFT code, with static nuclei, in a neutral periodic cell of 48 formula units, Al44La4N48. Structures were searched with the learned potential PET-MAD, which also proposed the steps, and relaxed on r²SCAN+rVV10's forces at the k-point (¼, ¼, ¼). Values in r²SCAN, PBEsol and LDA are each relaxed again in that functional, on its own lattice, and HSE06's are single points on the r²SCAN+rVV10 structures. Energies, gaps and charges are taken on four k-points that include Γ, after a search for lower electronic states, which also tries spin in the main method, and in the others if the gap is narrow. A gap is between the last filled and the first empty level there, a defect's included. The smooth cutoff is centred at 570 eV, or 510 eV in HSE06. The film is a bulk cell with no surfaces, whose plane is held at this strain from the same composition's stress-free wurtzite phase (positive is tensile). Its height is free. The cations are in one fixed quasi-random arrangement. Coordinations are Hoppe's effective ones, with their weighted bond lengths. The layered structure is the wurtzite's own cell, relaxed with each column's mean buckling held at zero, so it needn't be a minimum. Two cells' levels are lined up by the mean electrostatic potential at their N atoms. There is no vibrational, surface or interface energy.", "known_errors": ["The checks against measurements give mean differences, for r²SCAN+rVV10 unless another method is named. Our marks were set beforehand. A value's is in brackets, and changes between compositions or stresses have to be within 50% of their size, with 80% going the right way.", "The lattice constant a, against AlScN and GaScN films: 0.8% off on 13 values (mark 1%); the changes are 31% off; 9 of 9 go the right way. This met our marks.", "The ratio c/a, against AlScN, AlBN, GaScN and ZnMgO films: 0.9% off on 20 values (mark 1.5%); the changes are 33% off; 12 of 12 go the right way. This met our marks.", "The HSE06 gap, against AlScN, AlBN, AlYN and ZnMgO films: 12% off on 13 values (mark 10%); the changes are 39% off; 7 of 8 go the right way. This missed our marks.", "The dopant's share past which rock salt is lower than wurtzite, against where it first appears in films: 33% off on 4 values (mark 25%). This missed our marks. It's 49% against 35 to 40% in AlScN, 37% against 58% in ZnMgO, and 19% against 30% in AlCrN.", "Other dopants weren't checked, nor the effects of vacancies or strain.", "VASP's r²SCAN+rVV10 differs by 1% on 7 energies (of 339 meV per formula unit on average).", "In undoped crystals, on 33 energies (of 350 meV per formula unit on average), the differences from the RPA are 3% for r²SCAN+rVV10, 5% for r²SCAN, 9% for PBEsol, 6% for LDA and 4% for HSE06.", "A doped cell's stress-free phases are searched twice, the second time harder. So a lower form may remain.", "Another quasi-random arrangement of the dopants changed 36 energies between phases by 5% on average, and 27 meV per formula unit at most."], "energy_over_the_wurtzite_phase_meV_per_formula_unit": {"layered hexagonal (held flat)": {"r²SCAN+rVV10": 580.9, "r²SCAN": 565.7, "PBEsol": 560.3, "LDA": 580.5, "HSE06": 573.4, "methods_agree_on_the_sign": "yes"}}, "lowest_of_these": {"r²SCAN+rVV10": "wurtzite", "r²SCAN": "wurtzite", "PBEsol": "wurtzite", "LDA": "wurtzite", "HSE06": "wurtzite"}, "changes": {"from": "AlN with La on 8.33% of the cation sites, as a (0001) film at 0% biaxial strain", "the layered hexagonal (held flat) phase's energy over the wurtzite phase's, in meV per formula unit": {"r²SCAN+rVV10": 135.0, "r²SCAN": 121.4, "PBEsol": 151.9, "LDA": 159.3, "HSE06": 133.8, "methods_agree_on_the_sign": "yes"}, "the wurtzite phase's gap, in eV": {"r²SCAN+rVV10": 0.04, "r²SCAN": 0.05, "PBEsol": 0.03, "LDA": 0.02, "HSE06": 0.07, "methods_agree_on_the_sign": "too close to tell"}, "the wurtzite phase's last filled and first empty levels, in eV": {"HSE06": [0.07, 0.14]}}, "phases": {"wurtzite": {"search": "PET-MAD relaxed 17 starts, of which 17 kept this phase, and r²SCAN+rVV10 refined 1.", "r²SCAN+rVV10": {"a_A": 3.084, "c_A": 5.171, "c_over_a": 1.677, "mean_u": 0.3741, "least_and_most_buckling_of_a_column_A": [0.43, 0.76], "volume_per_cation_site_A3": 21.3, "by_element": {"Al": {"coordination": 4.0, "bond_A": 1.878, "bader_charge_e": 2.5}, "La": {"coordination": 4.0, "bond_A": 2.28, "bader_charge_e": 1.78}, "N": {"coordination": 3.7, "bond_A": 1.881, "bader_charge_e": -2.44}}, "mean_stress_in_the_plane_GPa": -13.4}, "r²SCAN": {"a_A": 3.088, "c_A": 5.176}, "PBEsol": {"a_A": 3.091, "c_A": 5.18}, "LDA": {"a_A": 3.067, "c_A": 5.141}, "gap_eV": {"r²SCAN+rVV10": 3.44, "r²SCAN": 3.47, "PBEsol": 2.8, "LDA": 2.93, "HSE06": 4.3}}, "layered hexagonal (held flat)": {"r²SCAN+rVV10": {"a_A": 3.084, "c_A": 5.46, "c_over_a": 1.77, "mean_u": 0.5, "least_and_most_buckling_of_a_column_A": [0.0, 0.0], "volume_per_cation_site_A3": 22.49, "by_element": {"Al": {"coordination": 3.4, "bond_A": 1.813, "bader_charge_e": 2.49}, "La": {"coordination": 3.1, "bond_A": 2.236, "bader_charge_e": 1.79}, "N": {"coordination": 3.2, "bond_A": 1.815, "bader_charge_e": -2.44}}, "mean_stress_in_the_plane_GPa": -21.6}, "r²SCAN": {"a_A": 3.088, "c_A": 5.546}, "PBEsol": {"a_A": 3.091, "c_A": 5.423}, "LDA": {"a_A": 3.067, "c_A": 5.357}, "gap_eV": {"r²SCAN+rVV10": 2.51, "r²SCAN": 2.51, "PBEsol": 1.99, "LDA": 2.12, "HSE06": 3.2}, "last_filled_and_first_empty_levels'_shifts_from_the_wurtzite_phase_eV": {"HSE06": [0.4, -0.7]}}}, "r²SCAN+rVV10_structure_of_the_wurtzite_phase": {"cell_A": [[9.252, 0.0, 0.0], [0.0, 10.684, 0.0], [0.0, 0.0, 10.341]], "fractional_positions": {"Al": "0.9969 0.0035 0.9995; 0.1632 0.2514 0.9990; 0.0025 0.1684 0.2481; 0.1575 0.4166 0.2445; 0.9923 0.9977 0.4965; 0.1561 0.2529 0.4953; 0.9990 0.1667 0.7468; 0.1592 0.4175 0.7601; 0.9953 0.5016 0.9996; 0.1619 0.7504 0.0028; 0.0033 0.6688 0.2464; 0.1600 0.9174 0.2415; 0.9909 0.4981 0.4992; 0.1570 0.7550 0.4952; 0.0038 0.6641 0.7493; 0.1576 0.9138 0.7609; 0.3311 0.0009 0.9969; 0.5002 0.2448 0.0133; 0.3280 0.1740 0.2437; 0.5086 0.4081 0.2371; 0.5107 0.2451 0.4838; 0.3283 0.1594 0.7563; 0.3263 0.5055 0.0146; 0.4963 0.7525 0.9933; 0.3272 0.6805 0.2467; 0.4995 0.9229 0.2372; 0.5052 0.7556 0.5124; 0.3246 0.6748 0.7596; 0.5019 0.9156 0.7622; 0.6694 0.0023 0.9973; 0.8323 0.2501 0.9967; 0.6729 0.1621 0.2478; 0.8387 0.4096 0.2504; 0.6775 0.9926 0.4938; 0.8333 0.2471 0.4965; 0.6665 0.1536 0.7404; 0.8417 0.4143 0.7496; 0.6717 0.5003 0.0069; 0.8379 0.7541 0.9907; 0.8423 0.9223 0.2447; 0.6815 0.4945 0.5073; 0.8390 0.7501 0.5133; 0.6722 0.6694 0.7443; 0.8368 0.9176 0.7494", "La": "0.3383 0.0017 0.5036; 0.5042 0.3998 0.7685; 0.3340 0.4984 0.4924; 0.6657 0.6766 0.2642", "N": "0.0013 0.0083 0.1818; 0.1633 0.2532 0.1803; 0.9973 0.1617 0.4358; 0.1307 0.4064 0.4213; 0.0009 0.0016 0.6842; 0.1679 0.2512 0.6864; 0.9989 0.1682 0.9320; 0.1629 0.4178 0.9451; 0.9956 0.5034 0.1831; 0.1627 0.7513 0.1839; 0.9954 0.6626 0.4361; 0.1374 0.9100 0.4208; 0.0019 0.4982 0.6853; 0.1629 0.7547 0.6837; 0.0013 0.6650 0.9325; 0.1602 0.9162 0.9449; 0.3283 0.0062 0.1897; 0.5037 0.2387 0.1912; 0.3289 0.2027 0.4207; 0.5393 0.4056 0.4230; 0.3277 0.9917 0.7282; 0.4935 0.2081 0.6619; 0.3336 0.1723 0.9404; 0.4947 0.4172 0.9879; 0.3316 0.5049 0.2060; 0.4734 0.7660 0.1678; 0.3357 0.7052 0.4283; 0.5343 0.9012 0.4161; 0.3118 0.5124 0.7146; 0.4952 0.7518 0.6973; 0.3281 0.6693 0.9423; 0.5034 0.9205 0.9423; 0.6724 0.9994 0.1806; 0.8368 0.2461 0.1836; 0.6747 0.1564 0.4316; 0.8354 0.4117 0.4355; 0.6678 0.9886 0.6821; 0.8298 0.2475 0.6840; 0.6628 0.1696 0.9302; 0.8320 0.4154 0.9335; 0.6777 0.4804 0.1817; 0.8615 0.7662 0.1694; 0.6689 0.6643 0.4863; 0.8363 0.9084 0.4331; 0.6915 0.5059 0.6861; 0.8423 0.7534 0.6954; 0.6665 0.6663 0.9379; 0.8335 0.9216 0.9316"}}, "run_times": ["one phase's search with PET-MAD, and its r²SCAN+rVV10 relaxations in our DFT code (96 atoms): 164 s on 4 vCPUs (AMD EPYC).", "one phase's search with PET-MAD, and its r²SCAN+rVV10 relaxations in our DFT code (96 atoms): 126 s on 8 vCPUs (AMD EPYC).", "one phase's r²SCAN+rVV10 relaxations in our DFT code as a clamped film, with starts and steps from PET-MAD (96 atoms): 287 s on 8 vCPUs (Intel Xeon).", "one route's r²SCAN+rVV10 relaxations and elastic bands in our DFT code, with starts and steps from PET-MAD (96 atoms): 2,361 s on 8 vCPUs (AMD EPYC).", "r²SCAN+rVV10 single points in our DFT code, with a search for lower electronic states and Bader charges (96 atoms): 778 s on 8 vCPUs (Intel Xeon).", "the phases, bands and saddle relaxed again in r²SCAN, in our DFT code, with steps from PET-MAD (96 atoms): 4,065 s on 8 vCPUs (Intel Xeon).", "r²SCAN single points in our DFT code, with a search for lower electronic states (96 atoms): 240 s on 8 vCPUs (Intel Xeon).", "the phases, bands and saddle relaxed again in PBEsol, in our DFT code, with steps from PET-MAD (96 atoms): 929 s on 8 vCPUs (Intel Xeon).", "PBEsol single points in our DFT code, with a search for lower electronic states (96 atoms): 124 s on 8 vCPUs (Intel Xeon).", "the phases, bands and saddle relaxed again in LDA, in our DFT code, with steps from PET-MAD (96 atoms): 967 s on 8 vCPUs (Intel Xeon).", "LDA single points in our DFT code, with a search for lower electronic states (96 atoms): 122 s on 8 vCPUs (Intel Xeon).", "HSE06 single points in our DFT code, with a search for lower electronic states (96 atoms): 26 s on one H100."]}